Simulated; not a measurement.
{"formula": "NbO(PO4)", "space_group": "Pna2_1", "property": "electric field gradients and quadrupole couplings", "method": {"name": "r²SCAN", "program": "dft", "known_error": "In our tests on 74 crystals, 83 quadrupole couplings of various elements lay typically 10% from the measured ones, and within 25% four times in five, though small ones can be far off."}, "notes": ["The gradients are for atoms at rest. Vzz is the tensor's principal value of largest size. A coupling is the size of eQVzz/h, for the isotope's tabulated quadrupole moment Q (Stone, IAEA, INDC(NDS)-0833, 2021). A site's number counts its element's sites in the structure's order.", "The remaining notes are on the crystal's structure and ground state.", "The gap in r²SCAN is typically 20 to 30% too narrow, by our tests."], "caution": "Some of these results are doubtful; see the notes after them.", "structure": {"cell": {"a": 11.329, "b": 6.703, "c": 5.35}, "sites": [["Nb", "4a", 0.0624, 0.1676, 0], ["P", "4a", 0.154, 0.4716, 0.4895], ["O", "4a", 0.005, 0.017, 0.2723], ["O", "4a", 0.082, 0.6652, 0.5008], ["O", "4a", 0.1221, 0.3363, 0.7078], ["O", "4a", 0.1329, 0.3696, 0.2394], ["O", "4a", 0.2147, 0.0272, 0.0063]], "relaxed_in": "r²SCAN", "starting_structure": "a calculated one from the Materials Project"}, "values": {"sites": {"Nb": {"Vzz_1e21_V_per_m2": 3.01, "asymmetry": 0.57, "Vzz_axis": "towards a neighbouring O", "isotope": "93Nb", "quadrupole_coupling_size_MHz": 23.3, "highest_NQR_line_MHz": 3.78}, "P": {"Vzz_1e21_V_per_m2": -0.78, "asymmetry": 0.92}, "O1": {"Vzz_1e21_V_per_m2": 1.41, "asymmetry": 1.0, "isotope": "17O", "quadrupole_coupling_size_MHz": 0.87, "highest_NQR_line_MHz": 0.23}, "O2": {"Vzz_1e21_V_per_m2": 9.7, "asymmetry": 0.1, "isotope": "17O", "quadrupole_coupling_size_MHz": 6.01, "highest_NQR_line_MHz": 1.8}, "O3": {"Vzz_1e21_V_per_m2": 9.93, "asymmetry": 0.01, "isotope": "17O", "quadrupole_coupling_size_MHz": 6.15, "highest_NQR_line_MHz": 1.84}, "O4": {"Vzz_1e21_V_per_m2": 9.7, "asymmetry": 0.04, "isotope": "17O", "quadrupole_coupling_size_MHz": 6.01, "highest_NQR_line_MHz": 1.8}, "O5": {"Vzz_1e21_V_per_m2": 9.81, "asymmetry": 0.05, "isotope": "17O", "quadrupole_coupling_size_MHz": 6.07, "highest_NQR_line_MHz": 1.82}}}, "ground_state": {"method": "r²SCAN", "program": "dft", "energy_above_hull_meV_per_atom": 0, "magnetic_order": "none"}, "notes_on_the_results": {"notes": ["By Löwdin's projections, Nb's d orbitals hold 2.90 electrons, and dxy + dx²−y² − (dxz + dyz)/2 − dz² is +0.04, with z along the axis of Vzz. These counts move charge from anions to cations, so they compare only between sites with like neighbours, and to about 0.03 electron. A positive imbalance makes Vzz more positive, but uneven p orbitals, which aren't counted, often outweigh it.", "Where the asymmetry is near 1, Vzz's sign and axis say little."]}, "run_times": {"this_property": ["r²SCAN single point with electric field gradients (28 atoms, 108 k-points): 14 s on 16 vCPUs (AMD EPYC).", "r²SCAN single point (28 atoms, 108 k-points): 22 s on 16 vCPUs (AMD EPYC).", "Together these used 9.6 vCPU-minutes."]}}